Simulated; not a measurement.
{"formula": "Na3PbIn3O8", "space_group": "R-3m", "property": "Bader charges", "method": {"name": "r²SCAN, with Bader's analysis of the density", "program": "our DFT code", "known_error": "In our tests on over 100 crystals, our DFT code's and VASP's mean charges of an element differed by 0.01 e in the median, and by about 0.3 e at most, in perchlorates, where our DFT code's match a calculation with all the electrons."}, "notes": ["Sites are numbered by element in the order of the structure's list, and are given only where an element's atoms differ by 0.05 e or more.", "A Bader charge is not an oxidation state: in a salt it's usually smaller, and in an alloy it also counts how the atoms share the space.", "Our own script averages the atoms' charges, and gives any maximum of the density on a bond between two like atoms of a non-metal or metalloid to those atoms.", "The values leave out spin–orbit coupling.", "The remaining notes are on the crystal's structure and ground state.", "The gap of an oxide of Zn, Cd, In or tetravalent Sn in r²SCAN is often half the real one."], "structure": {"cell": {"a": 6.518, "c": 16.522}, "sites": [["Na", "9d", 0.5, 0, 0.5], ["Pb", "3a", 0, 0, 0], ["In", "9e", 0.5, 0, 0], ["O", "6c", 0, 0, 0.2637], ["O", "18h", 0.1643, 0.8357, 0.0692]], "relaxed_in": "r²SCAN", "starting_structure": "a calculated one from the Alexandria database"}, "values": {"mean_charges_e": {"Na": 0.88, "Pb": 2.02, "In": 1.9, "O": -1.29}, "charges_of_unlike_sites_e": {"O1": -1.37, "O2": -1.27}, "mean_basin_volumes_Å3": {"Na": 8.4, "Pb": 13.6, "In": 12.1, "O": 15.8}}, "ground_state": {"method": "r²SCAN", "program": "our DFT code", "energy_above_hull_meV_per_atom": 36, "magnetic_order": "none"}, "run_times": {"this_property": ["Our DFT code, r²SCAN single point with Bader charges (15 atoms, 6×6×6 k-mesh): 25 s on 4 vCPUs (Intel Xeon)."]}}